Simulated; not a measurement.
{"formula": "Y2B5", "space_group": "C2/c", "property": "electric field gradients and quadrupole couplings", "method": {"name": "r²SCAN", "program": "dft", "known_error": "In our tests on 74 crystals, 83 quadrupole couplings of various elements lay typically 10% from the measured ones, and within 25% four times in five, though small ones can be far off."}, "notes": ["The gradients are for atoms at rest. Vzz is the tensor's principal value of largest size. A coupling is the size of eQVzz/h, for the isotope's tabulated quadrupole moment Q (Stone, IAEA, INDC(NDS)-0833, 2021). A site's number counts its element's sites in the structure's order."], "caution": "Some of these results are doubtful; see the notes after them.", "structure": {"cell": {"a": 14.611, "b": 7.094, "c": 7.135, "beta": 107.7}, "sites": [["Y", "8f", 0.1192, 0.0583, 0.2263], ["Y", "8f", 0.1202, 0.4327, 0.6101], ["B", "8f", 0.0393, 0.2419, 0.8601], ["B", "8f", 0.1581, 0.2484, 0.9428], ["B", "8f", 0.2486, 0.2878, 0.1725], ["B", "8f", 0.2506, 0.0764, 0.0384], ["B", "8f", 0.2486, 0.3394, 0.4095]], "relaxed_in": "r²SCAN", "starting_structure": "a guess, made by putting other elements into another crystal's structure, and relaxing or resizing it with learned potentials"}, "values": {"sites": {"Y1": {"Vzz_1e21_V_per_m2": -7.44, "asymmetry": 0.97}, "Y2": {"Vzz_1e21_V_per_m2": 6.25, "asymmetry": 0.95}, "B1": {"Vzz_1e21_V_per_m2": -1.73, "asymmetry": 0.36, "Vzz_axis": "at 27° to its shortest bond (to B)", "isotope": "11B", "quadrupole_coupling_size_MHz": 1.69, "highest_NQR_line_MHz": 0.865}, "B2": {"Vzz_1e21_V_per_m2": -0.85, "asymmetry": 0.3, "Vzz_axis": "towards a neighbouring B", "isotope": "11B", "quadrupole_coupling_size_MHz": 0.831, "highest_NQR_line_MHz": 0.422}, "B3": {"Vzz_1e21_V_per_m2": -0.52, "asymmetry": 0.01, "Vzz_axis": "along c (towards a neighbouring B)", "isotope": "11B", "quadrupole_coupling_size_MHz": 0.514, "highest_NQR_line_MHz": 0.257}, "B4": {"Vzz_1e21_V_per_m2": -0.61, "asymmetry": 0.26, "Vzz_axis": "towards a neighbouring B", "isotope": "11B", "quadrupole_coupling_size_MHz": 0.603, "highest_NQR_line_MHz": 0.305}, "B5": {"Vzz_1e21_V_per_m2": 0.88, "asymmetry": 0.22, "Vzz_axis": "at 88° to its shortest bond (to B)", "isotope": "11B", "quadrupole_coupling_size_MHz": 0.86, "highest_NQR_line_MHz": 0.433}}}, "ground_state": {"method": "r²SCAN", "program": "dft", "energy_above_hull_meV_per_atom": 11, "magnetic_order": "none"}, "notes_on_the_results": {"notes": ["By Löwdin's projections, B1's p orbital along the axis of Vzz holds 0.95 electrons, and the two across it 0.86 each on average; B2's p orbital along the axis of Vzz holds 0.90 electrons, and the two across it 0.82 each on average; B5's p orbital along the axis of Vzz holds 0.88 electrons, and the two across it 0.88 each on average. These counts move charge from anions to cations, so they compare only between sites with like neighbours, and to about 0.03 electron. In our tests an imbalance of under 0.2 electron followed the gradient poorly.", "At Y1 and Y2, a coarser mesh of k-points may change the gradient by up to a quarter, or by 0.04 × 10²¹ V/m² where it is small.", "Where the asymmetry is near 1, Vzz's sign and axis say little.", "The remaining notes are on the crystal's structure and ground state.", "The crystal lies 11 meV per atom above another structure of this formula, one built by analogy with a form of Gd₂B₅, in space group P2_1/c."]}, "run_times": {"this_property": ["r²SCAN single point with electric field gradients, 2 runs (28 atoms): 11 s (144 k-points) and 21 s (300 k-points) on 16 vCPUs (AMD EPYC).", "r²SCAN single point (28 atoms, 245 k-points): 61 s on 16 vCPUs (Intel Xeon).", "Together these used 25 vCPU-minutes."]}}